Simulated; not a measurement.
{"formula": "TlAuPSe2S", "space_group": "C2/m", "property": "band gap", "method": {"name": "HSE06, without phonons or spin–orbit coupling, but for the values that name the coupling", "program": "dft", "known_error": "In our tests on 150 semiconductors to which it gave 1 to 4 eV, HSE06 missed the measured gap by 0.3 eV on average, and was up to about 1 eV too narrow in ionic ones."}, "notes": ["HSE06's band edges were sought on its k-mesh, at points where the ground state's bands lie at or near their edges, and where its own levels pointed to a narrower gap. So a place that symmetry doesn't fix is usually taken from those bands, and is only rough.", "The change that spin–orbit coupling makes to the gap is from HSE06 made self-consistent with it.", "In our tests on 16 gaps under 4 eV, HSE06 with the coupling was 0.2 eV narrower than measured on average, and it can be 1 eV narrower in an ionic crystal.", "Coordinates of k are in the reciprocal axes of the conventional cell."], "structure": {"cell": {"a": 12.059, "b": 7.128, "c": 8.331, "beta": 121.92}, "sites": [["Tl", "4i", 0.2181, 0, 0.7811], ["Au", "4g", 0, 0.2623, 0], ["P", "4i", 0.4645, 0, 0.3448], ["Se", "8j", 0.0614, 0.2421, 0.3275], ["S", "4i", 0.2704, 0, 0.1909]], "relaxed_in": "r²SCAN+rVV10", "starting_structure": "a calculated one from the Open Quantum Materials Database"}, "values": {"band_gap_eV": 1.8, "gap_type": "indirect", "valence_top_at": "zone-boundary point k = (1, 0, −0.5)", "conduction_bottom_at": "near k = (0.33, 0, −0.5)", "least_direct_gap_eV": 1.99, "least_direct_gap_at": "near k = (0.31, 0, −0.45)", "band_gap_with_spin_orbit_eV": 1.74, "least_direct_gap_with_spin_orbit_eV": 1.94}, "ground_state": {"method": "r²SCAN+rVV10", "program": "dft", "energy_above_hull_meV_per_atom": 3, "band_gap_eV": 1.27, "band_gap_with_spin_orbit_eV": 1.22, "magnetic_order": "none"}, "run_times": {"this_property": ["HSE06 single point with band energies, 2 runs (12 atoms): 14 s (16 k-points, bands at 3 k-points) and 28 s (60 k-points, bands at 4 k-points) on 16 vCPUs (AMD EPYC).", "HSE06+SOC single point with band energies (12 atoms, 16 k-points, bands at 3 k-points): 58 s on 32 vCPUs (AMD EPYC).", "Together these used 42 vCPU-minutes."]}}